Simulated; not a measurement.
{"material": "amorphous Si₅₂Sr₃₁Ti₁₁B₆ oxide", "family": "silicate glasses and oxynitrides", "design": {"base": "Si", "second": "B", "second_percent": 6, "third": "Ti", "third_percent": 11, "fourth": "Sr", "fourth_percent": 31, "nitrogen": 0}, "nominal_atomic_percent": {"B": 2.26, "O": 62.41, "Si": 19.55, "Sr": 11.65, "Ti": 4.14}, "method": "One cell of this glass, which learned potentials quenched from the melt and DFT then relaxed. One cell's values scatter about the glass's. Springs kept the hot anions from pairing. So fast a quench leaves more disorder than a real glass has, and the composition may really crystallise or unmix. VASP then calculated the cells in r²SCAN+rVV10 at one k-point, without spin. A cell counts as relaxed if no force is over 0.15 eV/Å. A learned potential proposes how the ions follow a strain or a field, and directions in which it slides are pinned. That can leave one cell's modulus a fifth too high. The moduli are Voigt's averages, an upper bound. Neighbours are counted within 1.32 times the cation's usual distance to its three nearest anions, and their means are over the cations. The mean bond length averages each kind of bond's median. The formation energy is from the elements' crystals and molecules, whose runs had their own cutoff and k-meshes, with no correction. The electrons' responses are plain r²SCAN's. The spectrum is of independent electrons on a finer mesh, with the empty bands raised by HSE06's shift. Tauc's line is fitted where α is 30,000 to 100,000 per cm, and no gap is given where it ends well below the cells' lowest transitions. The index is at 633 nm, from ε∞ in a finite field, with that spectrum's dispersion.", "check_against_measurements": {"summary": "Against measurements on dense films and bulk glasses of oxides and oxynitrides, this method's mean error, and its root-mean-square error in a change, were: density 1% low and 5% (45 cases); Young's modulus 18% low and 21% (29 cases); index 1% high and 3% (34 cases); dielectric constant κ 3% low and 37% (76 cases); Tauc gap 13% low and 23% (31 cases, and 1 with no value). Over amorphous materials of all sorts, they were 1% high and 2% for 50 bond lengths, and 1% high and 13% for 53 coordination numbers. No formation energy or thermal conductivity was compared.", "properties": {"density": {"bar": "met", "least_change_taken_as_resolved": "12%"}, "Young's modulus": {"bar": "missed, with an error in a change of 21% (23% among films), against a bar of 11% and 64% for predicting no change", "least_change_taken_as_resolved": "26%"}, "refractive index": {"bar": "missed, with an error in a change of 4.1% among films, against a bar of 3.5% and 19% for predicting no change", "least_change_taken_as_resolved": "7%"}, "dielectric constant κ": {"bar": "missed, with an error in a change of 37% (45% among films), against a bar of 15% and 90% for predicting no change", "least_change_taken_as_resolved": "57%"}, "Tauc gap": {"bar": "missed, with an error in a change of 23%, against a bar of 9% and 39% for predicting no change", "least_change_taken_as_resolved": "26%"}, "mean bond length": {"bar": "missed, with an error in a change of 2.7% among films, against a bar of 2% and 22% for predicting no change", "least_change_taken_as_resolved": "4%"}, "mean coordination number": {"bar": "missed, with an error in a change of 13% (15% among films), against a bar of 10% and 69% for predicting no change", "least_change_taken_as_resolved": "17%"}}}, "atoms_in_the_cell": {"B": 2, "O": 62, "Si": 19, "Sr": 11, "Ti": 5}, "density_g_per_cm3": 3.316, "youngs_modulus_gpa": 59.622, "mean_coordination": 4.892, "mean_bond_length_angstrom": 2.059, "formation_energy_ev_per_atom": -3.133, "static_dielectric_constant": 9.242, "refractive_index": 1.68, "tauc_gap_ev": 4.97, "bulk_modulus_gpa": 43.795, "shear_modulus_gpa": 23.416, "electronic_dielectric_constant": 2.763, "hse06_gap_between_levels_at_gamma_ev": 4.621, "failures": [], "structure_from_the_learned_potential": {"cubic_cell_side_angstrom": 11.187, "positions_angstrom": {"B": [[4.765, 1.803, 3.824], [9.216, 4.663, 6.522]], "O": [[6.914, 10.932, 6.138], [9.15, 4.199, 1.847], [7.18, 7.627, 1.598], [10.684, 10.198, 9.949], [5.59, 9.079, 7.747], [5.122, 6.128, 10.874], [3.195, 3.792, 6.466], [9.135, 3.636, 10.407], [8.498, 5.956, 0.08], [0.515, 8.261, 7.254], [5.448, 5.86, 3.532], [0.508, 2.136, 0.972], [3.738, 8.406, 10.116], [3.959, 0.041, 6.675], [5.057, 7.28, 5.75], [2.071, 5.993, 7.498], [6.996, 4.708, 9.093], [5.9, 8.523, 3.656], [9.389, 8.441, 0.413], [4.95, 0.618, 3.1], [2.11, 8.167, 4.482], [9.116, 8.674, 5.977], [0.759, 6.384, 2.608], [9.497, 6.021, 6.4], [11.022, 1.39, 8.674], [7.787, 2.232, 8.57], [9.308, 4.269, 7.881], [5.574, 2.87, 3.728], [7.559, 7.256, 7.542], [6.213, 1.453, 0.872], [5.55, 2.636, 9.82], [3.502, 4.417, 9.091], [2.479, 1.612, 8.037], [9.025, 3.862, 5.502], [11.098, 5.268, 0.152], [0.67, 6.299, 5.124], [2.024, 3.245, 2.694], [7.908, 9.826, 8.354], [1.321, 8.772, 1.533], [0.691, 1.928, 6.189], [5.965, 0.266, 8.677], [4.569, 8.042, 1.422], [1.103, 3.75, 8.182], [3.232, 8.435, 7.094], [3.696, 1.791, 4.707], [5.526, 2.359, 7.161], [4.942, 6.505, 8.173], [9.531, 7.994, 9.058], [0.451, 7.7, 10.399], [10.332, 10.753, 2.082], [9.663, 0.633, 5.441], [4.55, 3.48, 0.823], [0.766, 10.816, 4.735], [0.019, 1.962, 3.657], [7.599, 0.734, 3.06], [10.842, 8.539, 3.624], [2.712, 6.424, 0.488], [7.515, 6.839, 4.896], [1.825, 0.38, 2.521], [6.288, 10.107, 1.623], [3.693, 1.119, 10.921], [7.204, 7.955, 10.156]], "Si": [[8.079, 7.493, 0.268], [4.024, 7.346, 0.035], [11.157, 1.02, 5.008], [9.591, 4.747, 0.42], [8.465, 7.265, 6.151], [10.393, 8.711, 10.314], [4.706, 7.82, 7.24], [6.552, 10.378, 7.552], [4.88, 2.093, 0.081], [1.178, 1.885, 2.416], [5.963, 7.046, 4.441], [0.764, 7.398, 3.913], [0.933, 2.117, 7.815], [8.278, 3.735, 9.012], [2.551, 4.475, 7.753], [5.93, 8.595, 2.027], [6.182, 1.87, 8.555], [6.328, 0.47, 2.17], [7.944, 8.25, 8.746]], "Sr": [[7.56, 1.9, 5.256], [3.31, 10.353, 4.514], [3.535, 4.385, 4.129], [3.374, 10.556, 9.196], [10.304, 10.305, 7.413], [10.047, 1.05, 10.981], [8.707, 9.928, 3.978], [11.054, 6.058, 8.605], [10.712, 4.4, 3.709], [2.183, 3.733, 0.16], [6.533, 4.378, 1.932]], "Ti": [[0.549, 10.1, 2.739], [1.091, 7.135, 0.899], [5.208, 5.192, 9.341], [3.784, 1.756, 6.625], [1.747, 7.498, 6.391]]}}, "structure_relaxed_by_dft": {"cubic_cell_side_angstrom": 11.126, "positions_angstrom": {"B": [[4.736, 1.788, 3.809], [9.157, 4.652, 6.394]], "O": [[6.778, 10.905, 6.147], [9.1, 4.1, 1.827], [7.136, 7.606, 1.639], [10.672, 10.146, 9.926], [5.541, 9.052, 7.84], [5.149, 6.067, 10.772], [3.113, 3.78, 6.419], [9.133, 3.638, 10.293], [8.429, 5.912, 0.12], [0.465, 8.205, 7.218], [5.346, 5.89, 3.569], [0.543, 2.028, 0.911], [3.739, 8.317, 9.974], [3.951, 0.049, 6.737], [5.005, 7.397, 5.764], [2.067, 5.998, 7.528], [7.03, 4.724, 8.951], [5.752, 8.56, 3.607], [9.359, 8.382, 0.444], [4.931, 0.615, 3.065], [2.158, 8.086, 4.464], [9.063, 8.689, 5.965], [0.884, 6.25, 2.612], [9.402, 6.022, 6.319], [10.83, 1.437, 8.612], [7.744, 2.218, 8.481], [9.307, 4.207, 7.736], [5.546, 2.86, 3.733], [7.486, 7.263, 7.506], [6.203, 1.478, 0.85], [5.57, 2.751, 9.799], [3.495, 4.346, 9.04], [2.375, 1.581, 8.009], [8.956, 3.869, 5.357], [11.043, 5.243, 0.2], [0.736, 6.195, 5.133], [2.052, 3.152, 2.637], [7.847, 9.837, 8.357], [1.351, 8.637, 1.508], [0.645, 1.937, 6.137], [5.895, 0.325, 8.72], [4.516, 7.962, 1.357], [1.059, 3.754, 8.153], [3.174, 8.458, 7.123], [3.676, 1.743, 4.703], [5.421, 2.401, 7.162], [4.889, 6.434, 8.111], [9.456, 7.975, 9.025], [0.456, 7.62, 10.321], [10.347, 10.631, 2.077], [9.616, 0.572, 5.362], [4.558, 3.545, 0.89], [0.833, 10.71, 4.735], [0.061, 1.865, 3.588], [7.586, 0.665, 3.007], [10.832, 8.398, 3.607], [2.708, 6.317, 0.387], [7.434, 6.935, 4.837], [1.894, 0.286, 2.486], [6.201, 10.064, 1.504], [3.659, 1.26, 10.86], [7.143, 7.946, 10.142]], "Si": [[8.028, 7.457, 0.297], [4.013, 7.256, 11.086], [11.121, 0.962, 4.96], [9.531, 4.703, 0.417], [8.389, 7.286, 6.117], [10.358, 8.656, 10.273], [4.641, 7.819, 7.296], [6.462, 10.37, 7.584], [4.884, 2.182, 0.113], [1.221, 1.78, 2.353], [5.86, 7.108, 4.44], [0.835, 7.275, 3.903], [0.843, 2.128, 7.773], [8.286, 3.714, 8.891], [2.519, 4.465, 7.731], [5.847, 8.568, 1.976], [6.128, 1.918, 8.528], [6.295, 0.461, 2.123], [7.868, 8.248, 8.721]], "Sr": [[7.535, 1.861, 5.195], [3.414, 10.226, 4.574], [3.474, 4.386, 4.082], [3.32, 10.54, 9.234], [10.225, 10.278, 7.395], [9.917, 1.014, 10.958], [8.714, 9.794, 3.886], [10.952, 6.031, 8.524], [10.739, 4.288, 3.637], [2.189, 3.644, 0.108], [6.514, 4.433, 2.003]], "Ti": [[0.631, 9.962, 2.726], [1.096, 6.997, 0.867], [5.222, 5.104, 9.259], [3.7, 1.755, 6.612], [1.744, 7.474, 6.392]]}}, "run_times": ["melt and quench on the learned potential PET-MAD-S 1.6 (with VASP's single points, to correct its pressure), 6 runs (99 to 101 atoms): 6,779 to 7,489 s each on 4 vCPUs (AMD EPYC).", "r²SCAN+rVV10 relaxation in VASP, 6 runs (99 to 101 atoms): 276 to 4,016 s each on 16 vCPUs (AMD EPYC, Intel Xeon).", "r²SCAN response to a field in VASP, 4 runs (99 to 101 atoms): 1,989 to 2,327 s each on 16 vCPUs (AMD EPYC).", "r²SCAN+rVV10 force constants in VASP, 4 runs (99 to 101 atoms): 578 to 1,022 s each on 16 vCPUs (AMD EPYC, Intel Xeon).", "r²SCAN+rVV10 elastic constants in VASP, 6 runs (99 to 101 atoms): 850 to 1,526 s each on 16 vCPUs (AMD EPYC, Intel Xeon).", "HSE06 levels in VASP, 4 runs (99 to 101 atoms): 165 to 245 s each on 16 vCPUs (AMD EPYC, Intel Xeon).", "r²SCAN optical spectrum in VASP, 4 runs (99 to 101 atoms): 731 to 1,074 s each on 16 vCPUs (AMD EPYC).", "r²SCAN response to a field in VASP (again, by damped steps, as the Born charges had missed their sum rule), 2 runs (99 to 101 atoms): 2,259 to 2,869 s each on 16 vCPUs (AMD EPYC)."]}